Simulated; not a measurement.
{"material": "amorphous SiO₂/largely crystalline HfO₂ with an oxide layer of 50% Mg and 50% Ti", "family": "dipole layers between amorphous silica and largely crystalline hafnia", "design": {"dopant": "Mg", "codopant": "Ti", "share": 50}, "added_cations_1e14_per_cm2": {"Mg": 3.63, "Ti": 3.63}, "method": "Learned potentials made this structure. NEP89 quenched the two films, and PET-MAD relaxed them, and then, with every mass set to 25 u, melted the middle of the stack at 5000 K, held it at 3200 K for 4.5 ps, cooled it to 1400 K in 9 ps and then to 100 K, and relaxed it. r²SCAN at 500 eV (PAW, Γ point, dipole correction) then relaxed it for up to 12 steps, towards 0.12 eV/Å. Atoms tagged 0 stayed where the potentials put them, and those tagged 2 moved as one body. The undoped stacks' and crystalline oxides' values were calculated beforehand in the DFT code, with the same PAW files. A threshold shift is the vacuum step of a blank, which is the same stack with a layer of HfO₂, less this stack's.", "check_against_measurements": "This method missed its check: for six elements, differences between mean shifts were 0.32 V off, where 0.25 was allowed and predicting no change gives 0.44. That supports a large change's direction, and not its size. The other quantities are unchecked. Measured with Ti alone, in other stacks: about +0.25 V for 1 nm of its oxide (Maeng et al., Applied Physics Letters 96, 082905, 2010).", "limits": "There is no silicon channel, gate metal or fixed charge, and the layer was put at the interface by hand. The potentials have no explicit long-range electrostatics. PET-MAD's energies favour large dipoles more than r²SCAN's do, so it probably exaggerates differences between layers. The slab's free faces can set its gap. The melt's height is fixed by an assumed volume for each oxide, which the added thickness mostly repeats.", "note": "This is one small glass. Its step scatters from glass to glass by 0.6 to 1.2 V, depending on the layer, so only the mean of many is a prediction. A state's shares are as the DFT code divides it among the atoms, and another division would give other shares.", "zero_of_the_shifts": "The blank only adds HfO₂ to HfO₂, which should shift nothing, yet its vacuum step lies 0.26 ± 0.05 V from that of the stack with no layer, for an unknown cause. So the zero of these shifts is unsure by about that much, and those from the blank were mostly more negative than the measured ones. This layer's mean shift is negative from the blank and positive from the stack with no layer, so the calculation doesn't show which way it moves a threshold.", "threshold_shift_of_all_cells_V": {"mean": -0.203, "standard_error": 0.084, "cells": 128, "mean_from_the_stack_with_no_layer": 0.062}, "r2SCAN": {"vacuum_step_hafnia_less_silica_eV": -0.816, "slab_gap_eV": 3.675, "highest_filled_state_shares": {"Si": 0.0, "O": 0.95, "Hf": 0.04, "Mg": 0.0, "Ti": 0.0}, "lowest_empty_state_shares": {"Si": 0.01, "O": 0.19, "Hf": 0.01, "Mg": 0.0, "Ti": 0.79}, "threshold_shift_V": -0.711, "largest_force_left_eV_per_angstrom": 0.096, "dopants": {"Mg": {"effective_coordination_number": 4.22, "oxygen_bond_angstrom": 2.024, "share_of_its_oxygens_on_Si": 0.53, "share_of_its_oxygens_on_Hf": 0.6}, "Ti": {"effective_coordination_number": 4.08, "oxygen_bond_angstrom": 1.843, "share_of_its_oxygens_on_Si": 0.6, "share_of_its_oxygens_on_Hf": 0.27}}, "Si_O_Si_bridges": 40, "oxygens_on_one_Si": 16, "O_O_bonds": 0}, "structure_from_the_learned_potentials": {"cell_angstrom": [10.5, 10.5, 29.0], "elements": "Si Si O O Si O Si O Si Si O O O O O O Si O O Si O O Si O O O O O Si O O O O Si O O Si Si O O Si O Si Si O O Si Si O O O O O O Si O O O O O O O Si O O Si O Si Si O O Si O O O Hf Hf O Hf Hf O Hf Hf O O O O O O Hf O O O O O O O O O Hf Hf O O O Hf Hf O O O Hf O O O O Hf O Hf O O Hf Hf O Hf Hf Hf Hf O O O O O Hf O Hf O O O O O Hf O O O Hf O Mg O Ti O O Mg O Mg O O O O Ti O Ti O Mg Ti O", "tags": "10101111000111100010000110110000000110011110001110101001110001100001000111221222111212212211122122212112111212222121112212112121112222112121112211111111111111111111", "positions_angstrom": [[10.26, 4.95, 11.194], [3.743, 7.962, 6.457], [7.562, 6.799, 13.866], [6.683, 7.696, 8.352], [9.138, 3.13, 16.186], [1.226, 7.899, 9.758], [3.369, 7.514, 13.175], [2.694, 5.602, 9.474], [7.82, 4.75, 7.51], [2.595, 2.684, 7.786], [5.491, 1.182, 6.623], [2.487, 0.212, 12.117], [6.694, 7.036, 10.755], [3.924, 7.07, 14.621], [6.695, 9.642, 10.073], [7.615, 5.301, 9.028], [2.109, 6.927, 8.766], [10.08, 1.79, 8.622], [7.218, 8.98, 12.606], [6.416, 6.373, 9.236], [4.412, 10.348, 8.585], [3.906, 3.559, 8.105], [4.159, 0.345, 7.049], [3.697, 6.233, 12.216], [3.486, 3.717, 13.194], [9.396, 4.462, 7.346], [4.448, 0.634, 13.813], [4.839, 0.512, 11.168], [6.806, 7.455, 6.74], [1.114, 6.364, 7.634], [6.284, 1.548, 9.12], [2.072, 2.208, 9.222], [2.573, 7.153, 5.605], [4.028, 4.717, 9.226], [5.128, 5.672, 8.573], [0.104, 3.631, 10.348], [10.086, 7.698, 9.784], [6.64, 1.864, 7.554], [7.368, 5.939, 6.484], [2.723, 2.044, 15.798], [0.989, 0.698, 12.401], [0.876, 5.229, 12.328], [7.526, 8.404, 14.15], [9.496, 8.738, 6.812], [3.752, 9.564, 6.157], [1.523, 3.654, 7.113], [4.025, 10.39, 12.434], [0.554, 2.185, 9.826], [4.525, 4.276, 10.72], [0.493, 5.216, 5.417], [5.879, 4.805, 12.979], [6.892, 3.44, 7.277], [1.043, 2.051, 13.317], [9.544, 8.254, 8.373], [1.056, 6.641, 6.042], [9.976, 6.12, 10.106], [9.03, 8.409, 10.822], [0.351, 1.081, 10.965], [3.296, 7.754, 8.021], [2.926, 1.389, 6.896], [8.011, 1.134, 7.157], [0.105, 10.082, 13.113], [4.392, 4.754, 12.319], [10.473, 7.84, 5.86], [5.292, 7.533, 6.124], [9.605, 1.288, 7.128], [10.063, 10.273, 6.747], [5.528, 0.244, 9.746], [0.107, 3.94, 6.409], [7.954, 8.522, 6.27], [10.096, 2.412, 6.02], [7.425, 8.612, 11.062], [3.415, 1.996, 18.979], [5.844, 9.189, 20.028], [1.94, 3.993, 21.766], [8.66, 0.492, 23.148], [6.955, 2.176, 17.887], [4.658, 7.498, 21.573], [3.413, 0.494, 23.158], [6.074, 2.244, 22.047], [5.853, 7.713, 18.03], [2.066, 9.141, 17.495], [1.783, 2.499, 17.708], [9.911, 3.996, 21.562], [0.668, 2.338, 19.797], [9.91, 0.495, 21.566], [4.709, 2.248, 23.524], [0.655, 4.216, 17.957], [4.659, 0.498, 21.57], [0.827, 5.744, 22.048], [8.909, 10.266, 18.002], [3.142, 4.14, 17.775], [8.61, 2.15, 19.26], [9.908, 7.495, 21.563], [1.939, 7.496, 21.768], [8.33, 7.592, 18.254], [9.957, 2.247, 23.522], [7.517, 9.245, 23.572], [7.517, 5.74, 23.577], [5.023, 7.616, 16.125], [6.074, 9.244, 22.05], [8.535, 4.025, 17.469], [1.195, 4.436, 14.88], [2.267, 2.244, 23.583], [9.901, 7.37, 19.426], [10.091, 0.552, 19.354], [5.769, 2.239, 19.938], [2.268, 9.245, 23.582], [0.824, 9.401, 15.837], [3.412, 7.494, 23.16], [7.189, 0.494, 21.756], [4.659, 4.002, 21.572], [1.939, 0.494, 21.77], [0.254, 9.203, 19.951], [0.826, 2.244, 22.051], [6.127, 0.363, 18.156], [7.088, 5.9, 18.215], [5.854, 5.851, 19.856], [9.958, 9.24, 23.522], [8.663, 7.491, 23.149], [9.703, 3.901, 19.369], [7.516, 2.242, 23.571], [4.653, 0.435, 19.495], [4.47, 7.575, 19.478], [0.826, 9.244, 22.051], [1.996, 5.766, 18.298], [7.189, 3.994, 21.757], [3.36, 5.78, 19.736], [5.447, 1.933, 16.292], [3.321, 9.329, 19.233], [7.186, 7.492, 21.764], [3.412, 3.994, 23.159], [9.958, 5.742, 23.519], [8.662, 3.992, 23.147], [0.658, 5.764, 19.928], [3.772, 9.742, 16.455], [4.709, 5.745, 23.534], [6.252, 5.989, 16.272], [2.266, 5.745, 23.579], [4.478, 3.902, 19.365], [0.837, 7.484, 17.965], [8.62, 5.561, 19.595], [4.711, 9.247, 23.528], [6.072, 5.742, 22.055], [8.111, 1.842, 16.191], [9.437, 0.116, 16.123], [4.212, 8.778, 12.534], [10.288, 5.191, 13.88], [0.021, 2.285, 16.412], [6.023, 3.985, 18.114], [6.964, 5.102, 14.724], [1.245, 0.452, 18.05], [7.329, 5.815, 12.191], [10.247, 6.831, 14.42], [8.864, 9.104, 14.774], [8.885, 4.144, 14.913], [1.852, 8.022, 13.395], [0.328, 8.638, 14.264], [3.339, 7.275, 17.542], [2.163, 3.091, 14.269], [6.314, 8.793, 15.175], [7.21, 9.226, 18.355], [4.268, 0.888, 15.615], [8.987, 4.86, 12.221]]}, "structure_after_r2SCAN": {"cell_angstrom": [10.5, 10.5, 29.0], "elements": "Si Si O O Si O Si O Si Si O O O O O O Si O O Si O O Si O O O O O Si O O O O Si O O Si Si O O Si O Si Si O O Si Si O O O O O O Si O O O O O O O Si O O Si O Si Si O O Si O O O Hf Hf O Hf Hf O Hf Hf O O O O O O Hf O O O O O O O O O Hf Hf O O O Hf Hf O O O Hf O O O O Hf O Hf O O Hf Hf O Hf Hf Hf Hf O O O O O Hf O Hf O O O O O Hf O O O Hf O Mg O Ti O O Mg O Mg O O O O Ti O Ti O Mg Ti O", "tags": "10101111000111100010000110110000000110011110001110101001110001100001000111221222111212212211122122212112111212222121112212112121112222112121112211111111111111111111", "positions_angstrom": [[10.289, 4.923, 11.161], [3.743, 7.962, 6.457], [7.588, 6.707, 13.757], [6.683, 7.696, 8.352], [9.121, 2.92, 16.03], [1.226, 7.903, 9.751], [3.337, 7.403, 13.041], [2.698, 5.604, 9.473], [7.82, 4.75, 7.51], [2.595, 2.684, 7.786], [5.491, 1.182, 6.623], [2.447, 0.079, 11.996], [6.689, 7.03, 10.746], [3.85, 6.972, 14.503], [6.711, 9.635, 10.047], [7.615, 5.301, 9.028], [2.109, 6.927, 8.766], [10.08, 1.79, 8.622], [7.187, 8.955, 12.587], [6.416, 6.373, 9.236], [4.412, 10.348, 8.585], [3.906, 3.559, 8.105], [4.159, 0.345, 7.049], [3.723, 6.115, 12.12], [3.556, 3.608, 13.156], [9.396, 4.462, 7.346], [4.37, 0.474, 13.741], [4.834, 0.463, 11.147], [6.806, 7.455, 6.74], [1.114, 6.364, 7.634], [6.284, 1.548, 9.12], [2.072, 2.208, 9.222], [2.573, 7.153, 5.605], [4.028, 4.717, 9.226], [5.128, 5.672, 8.573], [0.12, 3.625, 10.293], [10.09, 7.691, 9.779], [6.64, 1.864, 7.554], [7.368, 5.939, 6.484], [2.713, 1.834, 15.701], [0.977, 0.613, 12.34], [0.917, 5.17, 12.29], [7.519, 8.294, 14.087], [9.496, 8.738, 6.812], [3.752, 9.564, 6.157], [1.523, 3.654, 7.113], [3.978, 10.271, 12.338], [0.559, 2.167, 9.817], [4.536, 4.179, 10.671], [0.493, 5.216, 5.417], [5.929, 4.708, 12.878], [6.892, 3.44, 7.277], [1.098, 1.967, 13.245], [9.544, 8.254, 8.373], [1.056, 6.641, 6.042], [9.99, 6.113, 10.097], [9.024, 8.384, 10.819], [0.324, 1.051, 10.932], [3.296, 7.754, 8.021], [2.926, 1.389, 6.896], [8.011, 1.134, 7.157], [0.082, 10.014, 13.065], [4.43, 4.649, 12.262], [10.473, 7.84, 5.86], [5.292, 7.533, 6.124], [9.605, 1.288, 7.128], [10.063, 10.273, 6.747], [5.539, 0.233, 9.732], [0.107, 3.94, 6.409], [7.954, 8.522, 6.27], [10.096, 2.412, 6.02], [7.418, 8.6, 11.048], [3.388, 1.756, 18.809], [5.808, 8.958, 19.846], [1.885, 3.749, 21.586], [8.604, 0.248, 22.968], [6.915, 1.945, 17.715], [4.603, 7.253, 21.393], [3.358, 0.25, 22.978], [6.018, 1.999, 21.868], [5.828, 7.473, 17.887], [2.039, 8.906, 17.38], [1.744, 2.268, 17.579], [9.855, 3.752, 21.382], [0.628, 2.107, 19.618], [9.854, 0.251, 21.386], [4.654, 2.003, 23.344], [0.619, 3.985, 17.792], [4.603, 0.254, 21.39], [0.771, 5.5, 21.868], [8.881, 10.055, 17.82], [3.116, 3.906, 17.614], [8.579, 1.925, 19.08], [9.852, 7.251, 21.383], [1.884, 7.252, 21.588], [8.307, 7.366, 18.066], [9.902, 2.002, 23.342], [7.462, 9.001, 23.392], [7.461, 5.496, 23.397], [5.006, 7.409, 15.998], [6.018, 9.0, 21.87], [8.515, 3.811, 17.302], [1.266, 4.289, 14.852], [2.211, 2.0, 23.404], [9.864, 7.131, 19.242], [10.053, 0.316, 19.183], [5.732, 1.993, 19.754], [2.212, 9.0, 23.403], [0.867, 9.215, 15.683], [3.356, 7.25, 22.98], [7.133, 0.25, 21.576], [4.604, 3.757, 21.392], [1.883, 0.25, 21.59], [0.21, 8.961, 19.766], [0.771, 2.0, 21.872], [6.09, 0.13, 17.967], [7.051, 5.674, 18.06], [5.804, 5.608, 19.687], [9.903, 8.996, 23.342], [8.607, 7.246, 22.969], [9.663, 3.675, 19.204], [7.46, 1.997, 23.391], [4.619, 0.19, 19.318], [4.426, 7.332, 19.318], [0.77, 8.999, 21.871], [1.963, 5.527, 18.124], [7.134, 3.75, 21.578], [3.309, 5.544, 19.572], [5.434, 1.767, 16.143], [3.276, 9.086, 19.106], [7.13, 7.248, 21.584], [3.356, 3.75, 22.979], [9.902, 5.497, 23.339], [8.606, 3.747, 22.967], [0.609, 5.525, 19.746], [3.756, 9.543, 16.377], [4.653, 5.501, 23.354], [6.219, 5.778, 16.104], [2.21, 5.5, 23.399], [4.451, 3.67, 19.193], [0.808, 7.25, 17.789], [8.573, 5.334, 19.426], [4.655, 9.002, 23.349], [6.016, 5.498, 21.876], [8.081, 1.647, 16.007], [9.448, -0.014, 15.962], [4.187, 8.661, 12.394], [10.363, 5.048, 13.846], [-0.011, 2.044, 16.261], [6.006, 3.761, 17.959], [7.04, 4.952, 14.589], [1.215, 0.219, 17.902], [7.369, 5.732, 12.092], [10.281, 6.671, 14.429], [8.876, 8.957, 14.689], [8.928, 3.965, 14.774], [1.805, 7.889, 13.19], [0.32, 8.494, 14.142], [3.32, 7.05, 17.386], [2.238, 2.95, 14.221], [6.315, 8.636, 15.132], [7.183, 9.0, 18.145], [4.246, 0.682, 15.544], [9.024, 4.786, 12.172]]}, "run_times": ["melt and quench of 2 cells with the learned potential PET-MAD, 64 runs (164 atoms): 3,174 to 5,339 s each on 4 vCPUs (AMD EPYC, Intel Xeon).", "r²SCAN relaxation, 128 runs (164 atoms): 105 to 850 s each on 16 vCPUs (AMD EPYC, Intel Xeon).", "HSE06 single point, 4 runs (164 atoms): 424 to 1,184 s each on 16 vCPUs (AMD EPYC, Intel Xeon)."]}